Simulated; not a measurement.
{"formula": "La", "space_group": "P6/mmm", "property": "plasma frequency and Fermi velocity", "method": {"name": "r²SCAN", "program": "The DFT code and BoltzTraP2 26.3.1", "known_error": "In our tests on 28 metals, its plasma frequencies missed the measured ones by 13% in the median and were mostly too high, most of all in the magnets Fe and FeSn, at 1.7 and 2.6 times the measured."}, "notes": ["BoltzTraP2 interpolated the bands from 6336 irreducible k-points. The sums over the Fermi surface are at 300 K, without spin–orbit coupling. The plasma frequency is Drude's, unscreened. All electrons are taken to have one mean free path λ, which isn't calculated. Correlations that make electrons heavier are left out."], "values": {"plasma_frequency_eV": 4.39, "rms_fermi_velocity_1e5_m_per_s": 4.46, "resistivity_times_mean_free_path_1e-16_ohm_m2": 12.1, "lowest_plasma_frequency_eV": 3.81, "highest_plasma_frequency_eV": 5.37, "resistivity_times_mean_free_path_along_best_axis_1e-16_ohm_m2": 8.77, "resistivity_times_mean_free_path_along_worst_axis_1e-16_ohm_m2": 15.0}, "structure": {"cell": {"a": 5.973, "c": 3.619}, "sites": [["La", "1a", 0, 0, 0], ["La", "2d", "1/3", "2/3", 0.5]], "relaxed_in": "r²SCAN", "starting_structure": "a calculated one from the Alexandria database"}, "ground_state": {"method": "r²SCAN", "program": "dft", "energy_above_hull_meV_per_atom": 12, "magnetic_order": "none"}, "notes_on_the_results": {"notes": ["The plasma frequency is 3.81 eV in the ab plane and 5.37 along c, with a root mean square of 4.39. On their own k-mesh, these sums have 1.38 states per eV and atom at the Fermi level.", "The resistivity times λ is 15.0 × 10⁻¹⁶ Ω m² in the ab plane and 8.77 along c, with a harmonic mean of 12.1.", "The remaining notes are on the crystal's structure and ground state.", "Another structure of this formula, a measured one (COD 9008525) in space group P6_3/mmc, lies 12 meV per atom below the crystal."]}, "run_times": {"this_property": ["r²SCAN single point with band energies, 8 runs (3 atoms, 539 k-points): from 6 s (bands at 70 k-points) to 12 s (bands at 320 k-points) on 4 vCPUs (AMD EPYC), summing to 79 s.", "r²SCAN single point with band energies, 4 runs (3 atoms, 539 k-points): from 8 s (bands at 988 k-points) to 15 s (bands at 3,168 k-points) on 16 vCPUs (AMD EPYC), summing to 50 s.", "BoltzTraP2, band interpolation and Boltzmann transport, 5 runs (3 atoms, 6 bands): from 8 s (70 irreducible k-points) to 88 s (2,496 irreducible k-points) on 4 vCPUs (AMD EPYC), summing to 2.2 min.", "BoltzTraP2, band interpolation and Boltzmann transport (3 atoms, 6 bands, 6,336 irreducible k-points): 4.2 min on 32 vCPUs (AMD EPYC).", "Together these used 2.7 vCPU-hours."]}}